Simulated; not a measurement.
{"formula": "CrOCl", "space_group": "Pmmn", "property": "magnetic ordering temperature, exchange couplings and magnons", "method": {"name": "r²SCAN+U+rVV10 (U = 1 eV on Cr) fit to collinear orders' energies, with a classical Monte Carlo", "program": "The DFT code and UppASD 6.0.2", "known_error": "On oxides and fluorides with a U it was mostly too low, and came within a quarter of the measured ordering temperature for 7 of 9 in our first test but only 1 of 11 in a second, where it gave 0.1 to 2 times the measured one, and it was far too high for a ferromagnetic iodide."}, "notes": ["These values belong to the calculated collinear order, which may well not be the real one, and another order would have others.", "The couplings are from the energies of collinear orders, with the relaxed crystal held. 24 runs were made, in cells of up to 24 atoms. The k-meshes have 24 to 100 points.", "The Curie–Weiss temperature is much rougher than an ordering temperature, and can have the wrong sign where couplings compete.", "A coupling's neighbours are the number of such pairs that an atom of its first site has, on average.", "With the same couplings, quantum spins S would have mean-field and Curie–Weiss temperatures (S + 1)/S times as large as these classical ones.", "With a U the couplings and magnons may still be too strong. Classical spins order too low, which can hide that in the temperature.", "The remaining notes are on the crystal's structure and ground state.", "In our tests on oxides, the gap in r²SCAN with a U missed measured ones by 0.5 eV on average, and was about as often too wide as too narrow.", "r²SCAN+U+rVV10 can choose the wrong magnetic order, or give one to a crystal that really has none."], "caution": "Some of these results are doubtful; see the notes after them.", "values": {"curie_temperature_K": 55, "mean_field_temperature_K": 127, "curie_weiss_temperature_K": 127, "model_keeps_the_order": true, "magnon_bandwidth_meV": 37, "mean_spins_with_what_they_induce_μB": {"Cr": 3.0}, "chief_couplings": [{"pair": "Cr–Cr", "distance_Å": 3.02, "neighbours": 4, "J_meV": 2.9}, {"pair": "Cr–Cr", "distance_Å": 3.19, "neighbours": 2, "J_meV": 1.6}, {"pair": "Cr–Cr", "distance_Å": 3.86, "neighbours": 2, "J_meV": 9.2}, {"pair": "Cr–Cr", "distance_Å": 5.01, "neighbours": 4, "J_meV": 0.09}, {"pair": "Cr–Cr", "distance_Å": 6.23, "neighbours": 4, "J_meV": 0.11}, {"pair": "Cr–Cr", "distance_Å": 6.38, "neighbours": 2, "J_meV": -0.5}]}, "measured": ["Measured: Curie-Weiss temperature 19.2 K (from the magnetic susceptibility, on a single crystal)."], "structure": {"origin_choice": 2, "cell": {"a": 3.19, "b": 3.858, "c": 7.706}, "sites": [["Cr", "2a", 0.25, 0.25, 0.1091], ["O", "2b", 0.25, 0.75, 0.0538], ["Cl", "2b", 0.25, 0.75, 0.6713]], "relaxed_in": "r²SCAN+U+rVV10 (U = 1 eV on Cr)", "starting_structure": "a calculated one from the Materials Project"}, "ground_state": {"method": "r²SCAN+U+rVV10", "program": "dft", "energy_above_hull_meV_per_atom": 24, "magnetic_order": "ferromagnetic", "kind_of_order_is_decided_in_this_method": false}, "notes_on_the_results": {"notes": ["They are fitted to E = −Σ J e·e over pairs of unit vectors, so a positive J favours parallel spins. There are 8 couplings, out to 6.5 Å, which take in those of longer bonds. Of the couplings, 2 are too small to tell from none, and taken as none. The fit misses the energies by 0.14 meV per spin, where those energies span 28 meV per spin.", "All of one atom's couplings add up to: Cr +32.9 meV.", "In the model this order is stable against every small turn, so no spiral, canting or other order lies lower.", "In one direction its order has next to no stiffness, since its layers or chains are hardly coupled or since couplings cancel, and a lone layer or chain of such spins never quite orders. So the Monte Carlo's figure is only an estimate: the temperature at which the order spreads across the finite sample that was simulated, or across one of its layers. Whether and where the real crystal orders would depend on its anisotropy and on quantum fluctuations, which are left out.", "The magnons are from linear spin-wave theory without anisotropy, and some spins twist almost freely, at least in one direction, so no stiffness is given for the long waves.", "The remaining notes are on the crystal's structure and ground state.", "The magnetic order is undecided, since the lowest states are too close to rank with confidence.", "The gap depends on the order: in r²SCAN+U+rVV10 and on the same k-points, another state, with opposed spins and no net moment, has a gap that is 0.10 eV wider."]}, "run_times": {"this_property": ["r²SCAN+U+rVV10 single point, 13 runs (spin-polarised): from 9 s (6 atoms, 100 k-points) to 19 s (24 atoms, 24 k-points) on 4 vCPUs (AMD EPYC), summing to 2.8 min.", "r²SCAN+U+rVV10 single point, 11 runs (24 atoms, spin-polarised): from 7 s (30 k-points) to 15 s (3×3×3 k-mesh) on 16 vCPUs, summing to 1.9 min.", "UppASD, classical Heisenberg Monte Carlo temperature scan with the model's ground state and spin waves (2 spins and 18 couplings per cell, supercells of some thousands of spins): 16 s on 16 vCPUs (Intel Xeon).", "Together these used 45 vCPU-minutes."]}}